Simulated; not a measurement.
{"formula": "CuSbTe", "space_group": "C2/m", "property": "relaxed structure and formation energy", "method": {"name": "r²SCAN+rVV10", "program": "dft", "known_error": "On layered crystals in our tests, it missed measured formation enthalpies by 0.08 eV per atom and volumes by 1.9% on average. Its competing phases and elements may have used any of our builds. Put on one zero, their energies agreed within 0.13 meV per atom in nine of ten, but about one magnetic run in fifty ended in another state."}, "notes": ["A learned potential took the relaxation's first steps, and DFT finished it. No distortion of lower symmetry was looked for, except any that an order of spins or orbitals brings, so the crystal may be unstable against one.", "The values with spin–orbit coupling rest on a further run, with no atom moved. All the others leave it out.", "The hull is built from a list of measured and predicted phases of these elements, in the same method. Most of those were relaxed by a learned potential and then loosely by DFT, which in a few left the potential's cell as it was.", "In our tests the cohesive energies of 22 transition metals missed by 0.4 eV per atom on average, and a compound carries its elements' errors in proportion.", "The states at the Fermi level are averaged over about 0.1 eV.", "The formation energy is relative to fcc Cu, rhombohedral Sb and trigonal Te.", "r²SCAN+rVV10 puts Cu's and Ag's filled d levels too high, so such a compound's gap is typically 0.6 to 1.1 eV too narrow, and can close."], "caution": "Some of these results are doubtful; see the notes after them.", "values": {"formation_energy_eV_per_atom": 0.027, "energy_above_hull_meV_per_atom": 100, "cohesive_energy_eV_per_atom": 3.12, "band_gap_eV": 0.0, "states_at_fermi_level_per_eV_per_atom": 0.09, "unenhanced_sommerfeld_coefficient_mJ_per_K2_per_mol_of_atoms": 0.22, "density_g_per_cm3": 6.21, "volume_Å3_per_atom": 27.9, "magnetic_order": "none", "formation_energy_with_spin_orbit_eV_per_atom": 0.032, "band_gap_with_spin_orbit_eV": 0.0, "states_at_fermi_level_with_spin_orbit_per_eV_per_atom": 0.09, "dimensions_of_bonding": 2, "is_polar": false, "nearest_neighbours_Å": {"Cu–Cu": 2.55, "Cu–Te": 2.58, "Cu–Sb": 2.67}, "neighbours": {"Cu": "2 Cu at 2.55 Å, 3 Te (2 at 2.58 and 1 at 2.68 Å) and 1 Sb at 2.67 Å", "Sb": "1 Cu at 2.67 Å, 1 Te at 2.87 Å and 2 Sb at 2.89 Å [2 more Te at 3.96 Å]", "Te": "3 Cu (2 at 2.58 and 1 at 2.68 Å) and 1 Sb at 2.87 Å"}, "lowest_mixture_of_other_formulas": [{"formula": "Sb8Te9", "space_group": "R-3m", "share_of_atoms": 0.63, "formation_energy_eV_per_atom": -0.115}, {"formula": "Cu", "share_of_atoms": 0.333}, {"formula": "Sb", "share_of_atoms": 0.037}], "energy_above_that_mixture_meV_per_atom": 100}, "structure": {"cell": {"a": 11.599, "b": 4.25, "c": 6.975, "beta": 103.2}, "sites": [["Cu", "4i", 0.1875, 0, 0.4771], ["Sb", "4i", 0.2027, 0, 0.8648], ["Te", "4i", 0.4083, 0, 0.7013]], "relaxed_in": "r²SCAN+rVV10", "before_relaxation": {"source": "a calculated one from the Alexandria database", "space_group": "P-1", "cell": {"a": 4.302, "b": 6.34, "c": 7.122, "alpha": 88.49, "beta": 89.97, "gamma": 89.07}, "sites": [["Cu", "2i", 0.2472, 0.1125, 0.4963], ["Sb", "2i", 0.2481, 0.0835, 0.8816], ["Te", "2i", 0.2565, 0.7171, 0.6503]]}}, "notes_on_the_results": {"notes": ["The crystal's relaxation moved far from the starting structure.", "The crystal's relaxation began in space group P-1 with 6 atoms in the primitive cell, and ended within 0.03 Å of the higher symmetry of space group C2/m.", "Through its 3 Te, Cu shares edges with 2 Cu, and corners with 2 Cu (Cu–Te–Cu 111°). That count leaves out Sb.", "The strongest bonds, judged by their lengths, form layers, and the shortest contact between those is Te–Te at 3.89 Å.", "Another structure of this formula, one built by analogy with a form of CuAsTe, in space group Pnma, lies 79 meV per atom below the crystal. That structure has a formation energy of −0.052 eV per atom and 28.0 Å³ per atom, and is listed with 12 atoms in its primitive cell. On its own mesh of k-points, that structure's gap is zero in r²SCAN+rVV10.", "No lower state came from starting with parallel spins.", "It has no gap, as the valence and conduction bands overlap, by at least 0.24 eV.", "With spin–orbit coupling it has no gap, as the valence and conduction bands overlap by at least 0.26 eV. Without it there is none, as they overlap by at least 0.24 eV. The two overlaps come from different k-points, so a change in them needn't all be the coupling's."]}, "run_times": {"relaxation_and_ground_state": ["The learned potential PET-MAD, first guess at the structure, which DFT may not use (6 atoms): 8 s on 4 vCPUs (Intel Xeon).", "r²SCAN+rVV10 single point, 4 runs (6 atoms): from 10 s (240 k-points, light settings) to 31 s (48 k-points, spin-polarised) on 4 vCPUs, summing to 88 s.", "r²SCAN+rVV10 relaxation, 2 runs (6 atoms): 57 s (252 k-points, 7 steps) and 86 s (200 k-points, 15 steps) on 4 vCPUs (Intel Xeon).", "r²SCAN+rVV10 relaxation (6 atoms, 546 k-points, 8 steps): 41 s on 16 vCPUs (Intel Xeon).", "r²SCAN+rVV10 single point with band energies (6 atoms, 288 k-points, bands at 661 k-points): 3 s on one H100 GPU.", "r²SCAN+rVV10 single point with band energies, 2 runs (6 atoms, 288 k-points): 25 s (bands at 52 k-points) and 41 s (bands at 30 k-points) on 4 vCPUs (Intel Xeon).", "r²SCAN+rVV10 single point with density of states (6 atoms, 128 k-points, 1,024-point k-mesh for the density of states): 6 s on 16 vCPUs (AMD EPYC).", "r²SCAN+rVV10+SOC single point with density of states (6 atoms, 128 k-points, 1,024-point k-mesh for the density of states): 4 s on one H100 GPU.", "r²SCAN+rVV10+SOC single point with band energies (6 atoms, 128 k-points, bands at 14 k-points): 54 s on 4 vCPUs (Intel Xeon 6975P-C).", "Together these used 36 vCPU-minutes and 7 s of an H100."]}}